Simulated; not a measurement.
{"material": "amorphous SiO₂/largely crystalline HfO₂ with an oxide layer of 75% B and 25% Nb", "family": "dipole layers between amorphous silica and largely crystalline hafnia", "design": {"dopant": "Nb", "codopant": "B", "share": 75}, "added_cations_1e14_per_cm2": {"B": 5.44, "Nb": 1.81}, "method": "Learned potentials made this structure. NEP89 quenched the two films, and PET-MAD relaxed them, and then, with every mass set to 25 u, melted the middle of the stack at 5000 K, held it at 3200 K for 4.5 ps, cooled it to 1400 K in 9 ps and then to 100 K, and relaxed it. r²SCAN at 500 eV (PAW, Γ point, dipole correction) then relaxed it for up to 12 steps, towards 0.12 eV/Å. Atoms tagged 0 stayed where the potentials put them, and those tagged 2 moved as one body. The undoped stacks' and crystalline oxides' values were calculated beforehand in the DFT code, with the same PAW files. A threshold shift is the vacuum step of a blank, which is the same stack with a layer of HfO₂, less this stack's.", "check_against_measurements": "This method missed its check: for six elements, differences between mean shifts were 0.32 V off, where 0.25 was allowed and predicting no change gives 0.44. That supports a large change's direction, and not its size. The other quantities are unchecked. No measured shift was compared for B. No measured shift was compared for Nb.", "limits": "There is no silicon channel, gate metal or fixed charge, and the layer was put at the interface by hand. The potentials have no explicit long-range electrostatics. PET-MAD's energies favour large dipoles more than r²SCAN's do, so it probably exaggerates differences between layers. The slab's free faces can set its gap. The melt's height is fixed by an assumed volume for each oxide, which the added thickness mostly repeats.", "note": "This is one small glass. Its step scatters from glass to glass by 0.6 to 1.2 V, depending on the layer, so only the mean of many is a prediction. A state's shares are as the DFT code divides it among the atoms, and another division would give other shares.", "zero_of_the_shifts": "The blank only adds HfO₂ to HfO₂, which should shift nothing, yet its vacuum step lies 0.26 ± 0.05 V from that of the stack with no layer, for an unknown cause. So the zero of these shifts is unsure by about that much, and those from the blank were mostly more negative than the measured ones. This layer's mean shift is negative from the blank and positive from the stack with no layer, so the calculation doesn't show which way it moves a threshold.", "threshold_shift_of_all_cells_V": {"mean": -0.099, "standard_error": 0.079, "cells": 126, "mean_from_the_stack_with_no_layer": 0.168}, "r2SCAN": {"vacuum_step_hafnia_less_silica_eV": -1.195, "slab_gap_eV": 4.028, "highest_filled_state_shares": {"O": 0.95, "Si": 0.0, "Hf": 0.04, "B": 0.01, "Nb": 0.0}, "lowest_empty_state_shares": {"O": 0.33, "Si": 0.01, "Hf": 0.13, "B": 0.01, "Nb": 0.53}, "threshold_shift_V": -0.431, "largest_force_left_eV_per_angstrom": 0.331, "dopants": {"B": {"effective_coordination_number": 2.94, "oxygen_bond_angstrom": 1.366, "share_of_its_oxygens_on_Si": 0.31, "share_of_its_oxygens_on_Hf": 0.5}, "Nb": {"effective_coordination_number": 4.07, "oxygen_bond_angstrom": 1.864, "share_of_its_oxygens_on_Si": 0.11, "share_of_its_oxygens_on_Hf": 0.67}}, "Si_O_Si_bridges": 44, "oxygens_on_one_Si": 8, "O_O_bonds": 0}, "structure_from_the_learned_potentials": {"cell_angstrom": [10.5, 10.5, 29.0], "elements": "O Si O O O O O O O O O O O Si Si Si O O Si Si O O O O Si Si O Si Si O Si O Si O O O O Si O Si Si O O O Si O O O O O Si O O O O O O O Si O Si O Si O O Si Si Si Si O O O O Hf O O O Hf O O O Hf O O Hf O O Hf Hf O O Hf O O O O Hf O O O O Hf Hf O Hf O Hf Hf O Hf O O O Hf O O Hf O O Hf O O O Hf Hf O Hf O O O O Hf Hf O O Hf O O O O O Hf O O B B O O B Nb O O O O O B Nb O B B O O O O O O", "tags": "1001100011101111001100100000111001101100011111010110100111100001110011001211212221112211222111111221212222212112122211212211211122122112211122211111111111111111111111", "positions_angstrom": [[9.158, 9.799, 12.558], [8.002, 7.991, 6.066], [7.133, 3.147, 7.437], [8.143, 6.297, 9.329], [1.135, 6.494, 10.394], [8.863, 3.274, 5.529], [6.727, 7.056, 5.679], [1.797, 2.548, 8.516], [9.834, 7.288, 12.202], [6.066, 4.895, 12.394], [4.447, 6.836, 12.857], [3.029, 1.208, 6.602], [0.797, 9.112, 11.233], [6.15, 0.925, 10.994], [9.665, 3.482, 11.819], [3.249, 5.727, 12.617], [7.755, 9.486, 5.404], [6.931, 1.698, 5.18], [5.862, 6.489, 12.122], [1.439, 0.779, 13.714], [6.109, 5.636, 7.812], [7.339, 0.576, 7.54], [10.432, 3.06, 10.456], [2.779, 5.827, 8.417], [5.842, 5.8, 6.225], [6.678, 1.872, 8.307], [9.803, 2.257, 7.985], [6.895, 0.259, 5.982], [3.933, 9.514, 9.729], [1.825, 6.479, 12.888], [0.554, 6.269, 11.907], [10.271, 7.116, 8.197], [10.006, 3.238, 6.666], [1.295, 1.02, 12.126], [6.341, 4.242, 9.872], [5.298, 10.439, 5.984], [5.929, 6.718, 10.498], [6.503, 3.698, 11.397], [10.113, 4.796, 7.112], [2.876, 5.554, 6.818], [8.895, 7.682, 8.855], [7.09, 1.559, 9.821], [8.086, 3.528, 11.578], [5.222, 10.175, 10.519], [9.756, 8.734, 11.516], [9.758, 2.513, 13.09], [8.03, 8.326, 7.65], [3.376, 5.482, 10.988], [1.516, 6.285, 6.233], [9.887, 3.19, 15.386], [1.319, 0.07, 10.837], [4.183, 9.732, 8.149], [5.6, 2.346, 11.627], [0.881, 2.665, 6.017], [4.234, 6.1, 6.094], [8.983, 8.696, 10.094], [1.908, 9.709, 13.897], [2.784, 0.005, 10.233], [2.695, 6.486, 9.893], [3.01, 3.944, 6.624], [10.464, 6.344, 6.773], [6.355, 4.455, 5.41], [4.367, 0.51, 7.187], [10.371, 4.858, 12.213], [0.342, 0.636, 9.693], [6.62, 5.751, 9.342], [2.219, 2.569, 6.936], [7.271, 3.165, 5.824], [0.354, 2.164, 9.194], [3.434, 7.97, 9.94], [9.401, 7.14, 5.767], [5.075, 1.674, 8.09], [2.53, 1.773, 14.277], [9.211, 10.069, 23.392], [2.411, 9.466, 19.334], [0.531, 7.269, 20.143], [5.711, 8.606, 21.999], [9.184, 6.118, 19.501], [2.211, 0.829, 21.812], [2.212, 3.354, 22.0], [7.462, 0.863, 23.768], [7.378, 8.681, 18.315], [1.992, 3.666, 16.701], [7.754, 10.241, 19.518], [7.46, 7.487, 22.289], [3.96, 6.114, 23.76], [3.328, 4.382, 13.46], [5.549, 0.54, 16.57], [2.212, 10.071, 23.394], [3.962, 8.922, 23.82], [9.209, 0.823, 21.809], [5.844, 0.799, 19.703], [7.4, 2.187, 20.165], [0.531, 2.042, 20.244], [4.226, 9.662, 15.838], [6.2, 7.061, 17.786], [7.349, 3.536, 18.424], [3.962, 0.863, 23.764], [2.212, 8.604, 22.001], [4.376, 5.004, 15.885], [5.712, 6.08, 21.807], [2.156, 0.864, 19.671], [3.961, 2.238, 22.293], [9.211, 3.349, 22.004], [5.712, 4.823, 23.389], [7.458, 3.673, 23.819], [3.96, 7.49, 22.29], [10.275, 4.163, 17.061], [7.46, 8.921, 23.815], [3.387, 3.312, 15.131], [1.948, 6.855, 17.881], [0.463, 3.67, 23.819], [7.548, 4.914, 19.959], [5.712, 10.072, 23.392], [9.213, 8.6, 22.001], [0.459, 6.111, 23.769], [9.27, 1.206, 19.639], [5.566, 4.66, 18.365], [9.215, 6.073, 21.808], [0.802, 8.638, 18.555], [2.206, 6.078, 21.81], [3.962, 3.673, 23.818], [4.022, 1.59, 20.2], [2.12, 5.781, 19.65], [0.461, 7.484, 22.294], [0.279, 4.914, 19.082], [5.81, 6.132, 19.661], [3.927, 6.756, 20.078], [0.462, 8.92, 23.82], [7.461, 6.114, 23.76], [7.326, 9.856, 16.458], [2.211, 4.822, 23.392], [7.46, 2.236, 22.294], [8.636, 5.166, 17.716], [2.583, 1.838, 17.997], [0.462, 2.235, 22.293], [5.711, 3.356, 21.998], [7.761, 0.104, 14.311], [2.5, 7.039, 15.584], [0.048, 10.426, 18.884], [5.714, 0.83, 21.812], [9.212, 4.821, 23.392], [0.459, 0.861, 23.764], [5.479, 9.87, 18.341], [2.506, 3.189, 17.92], [8.017, 10.397, 12.962], [8.073, 8.295, 14.813], [9.174, 2.578, 18.151], [7.787, 9.565, 15.184], [2.592, 8.911, 15.442], [6.758, 6.373, 14.971], [2.802, 4.072, 18.922], [7.078, 0.281, 12.106], [6.99, 7.424, 12.862], [1.338, 9.29, 16.664], [7.282, 7.342, 14.203], [6.02, 5.413, 16.467], [0.108, 1.03, 14.62], [10.05, 2.284, 14.408], [1.638, 6.506, 16.548], [6.953, 3.867, 16.372], [9.255, 7.874, 18.277], [4.83, 2.051, 15.598], [7.359, 7.487, 20.09], [0.527, 5.849, 16.243], [6.098, 1.859, 18.016]]}, "structure_after_r2SCAN": {"cell_angstrom": [10.5, 10.5, 29.0], "elements": "O Si O O O O O O O O O O O Si Si Si O O Si Si O O O O Si Si O Si Si O Si O Si O O O O Si O Si Si O O O Si O O O O O Si O O O O O O O Si O Si O Si O O Si Si Si Si O O O O Hf O O O Hf O O O Hf O O Hf O O Hf Hf O O Hf O O O O Hf O O O O Hf Hf O Hf O Hf Hf O Hf O O O Hf O O Hf O O Hf O O O Hf Hf O Hf O O O O Hf Hf O O Hf O O O O O Hf O O B B O O B Nb O O O O O B Nb O B B O O O O O O", "tags": "1001100011101111001100100000111001101100011111010110100111100001110011001211212221112211222111111221212222212112122211212211211122122112211122211111111111111111111111", "positions_angstrom": [[8.997, 9.868, 12.436], [8.002, 7.991, 6.066], [7.133, 3.147, 7.437], [8.171, 6.295, 9.324], [1.183, 6.502, 10.458], [8.863, 3.274, 5.529], [6.727, 7.056, 5.679], [1.797, 2.548, 8.516], [9.948, 7.369, 12.26], [6.232, 4.934, 12.378], [4.542, 6.844, 12.822], [3.029, 1.208, 6.602], [0.801, 9.27, 11.38], [6.061, 0.96, 11.033], [9.741, 3.482, 11.858], [3.363, 5.684, 12.64], [7.755, 9.486, 5.404], [6.931, 1.698, 5.18], [5.961, 6.513, 12.096], [2.02, 0.668, 13.683], [6.109, 5.636, 7.812], [7.339, 0.576, 7.54], [10.455, 3.26, 10.412], [2.779, 5.827, 8.417], [5.842, 5.8, 6.225], [6.678, 1.872, 8.307], [9.803, 2.257, 7.985], [6.895, 0.259, 5.982], [3.898, 9.498, 9.709], [1.906, 6.354, 12.943], [0.606, 6.272, 11.975], [10.271, 7.116, 8.197], [10.006, 3.238, 6.666], [1.82, 1.079, 12.127], [6.512, 4.226, 9.881], [5.298, 10.439, 5.984], [5.954, 6.71, 10.468], [6.604, 3.692, 11.415], [10.113, 4.796, 7.112], [2.876, 5.554, 6.818], [8.895, 7.682, 8.855], [7.041, 1.498, 9.838], [8.142, 3.34, 11.713], [5.103, 10.22, 10.582], [9.779, 8.789, 11.535], [10.06, 2.428, 13.028], [8.03, 8.326, 7.65], [3.431, 5.452, 10.998], [1.516, 6.285, 6.233], [10.718, 3.137, 15.222], [1.377, 0.171, 10.874], [4.183, 9.732, 8.149], [5.575, 2.427, 11.61], [0.881, 2.665, 6.017], [4.234, 6.1, 6.094], [9.056, 8.681, 10.09], [2.539, 9.612, 13.769], [2.659, -0.041, 9.966], [2.729, 6.461, 9.914], [3.01, 3.944, 6.624], [10.464, 6.344, 6.773], [6.355, 4.455, 5.41], [4.367, 0.51, 7.187], [10.296, 4.922, 12.28], [0.26, 0.804, 9.904], [6.657, 5.743, 9.328], [2.219, 2.569, 6.936], [7.271, 3.165, 5.824], [0.344, 2.256, 9.218], [3.465, 7.945, 9.957], [9.401, 7.14, 5.767], [5.075, 1.674, 8.09], [3.116, 1.604, 14.334], [10.231, 9.862, 23.264], [3.382, 9.27, 19.245], [1.543, 7.088, 20.013], [6.731, 8.398, 21.871], [10.183, 5.942, 19.376], [3.231, 0.621, 21.684], [3.232, 3.147, 21.873], [8.482, 0.656, 23.64], [8.356, 8.506, 18.215], [2.839, 3.44, 16.67], [8.731, 10.065, 19.404], [8.48, 7.28, 22.161], [4.98, 5.906, 23.632], [3.612, 4.365, 13.498], [6.51, 0.44, 16.285], [3.232, 9.864, 23.266], [4.982, 8.714, 23.692], [10.229, 0.616, 21.682], [6.845, 0.64, 19.503], [8.396, 2.02, 20.006], [1.539, 1.851, 20.111], [5.143, 9.56, 15.593], [7.152, 6.87, 17.678], [8.337, 3.375, 18.271], [4.982, 0.656, 23.636], [3.232, 8.397, 21.874], [5.145, 4.756, 15.864], [6.732, 5.873, 21.679], [3.166, 0.673, 19.559], [4.981, 2.031, 22.165], [10.231, 3.142, 21.876], [6.732, 4.615, 23.261], [8.478, 3.466, 23.691], [4.98, 7.282, 22.163], [11.236, 4.018, 16.92], [8.48, 8.714, 23.688], [4.104, 3.157, 15.028], [2.954, 6.708, 17.74], [1.483, 3.463, 23.691], [8.547, 4.723, 19.83], [6.732, 9.865, 23.264], [10.233, 8.393, 21.873], [1.479, 5.904, 23.641], [10.272, 1.039, 19.503], [6.52, 4.46, 18.274], [10.235, 5.866, 21.68], [1.791, 8.474, 18.421], [3.226, 5.87, 21.682], [4.982, 3.465, 23.691], [5.035, 1.402, 20.072], [3.122, 5.626, 19.518], [1.481, 7.276, 22.166], [1.276, 4.754, 18.946], [6.812, 5.94, 19.55], [4.934, 6.578, 19.956], [1.482, 8.713, 23.692], [8.481, 5.907, 23.632], [8.432, 9.642, 16.42], [3.231, 4.614, 23.264], [8.48, 2.029, 22.166], [9.61, 5.003, 17.598], [3.621, 1.648, 17.89], [1.482, 2.028, 22.165], [6.731, 3.148, 21.87], [7.774, -0.11, 14.39], [3.409, 6.97, 15.42], [1.022, 10.247, 18.74], [6.734, 0.622, 21.684], [10.232, 4.613, 23.265], [1.479, 0.654, 23.636], [6.465, 9.741, 18.128], [3.466, 2.993, 17.856], [7.873, 10.37, 12.976], [8.614, 8.141, 14.56], [10.169, 2.418, 18.009], [8.385, 9.336, 15.112], [3.484, 8.837, 15.22], [7.318, 6.23, 14.805], [3.792, 3.897, 18.818], [6.844, 0.355, 12.297], [7.109, 7.462, 12.787], [2.36, 9.199, 16.553], [7.688, 7.251, 14.03], [6.811, 5.227, 16.376], [0.602, 0.905, 14.45], [10.605, 2.203, 14.268], [2.615, 6.383, 16.411], [7.849, 3.77, 16.209], [10.241, 7.698, 18.172], [5.622, 1.92, 15.414], [8.359, 7.295, 19.975], [1.52, 5.692, 16.125], [7.127, 1.691, 17.79]]}, "run_times": ["melt and quench of 2 cells with the learned potential PET-MAD, 64 runs (166 atoms): 2,622 to 7,358 s each on 4 vCPUs (AMD EPYC, Intel Xeon).", "r²SCAN relaxation, 128 runs (166 atoms): 108 to 1,376 s each on 16 vCPUs (AMD EPYC, Intel Xeon).", "HSE06 single point, 4 runs (166 atoms): 600 to 848 s each on 16 vCPUs (AMD EPYC, Intel Xeon)."]}